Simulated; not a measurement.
{"material": "amorphous SiO₂/largely crystalline HfO₂ with an oxide layer of 75% C and 25% La", "family": "dipole layers between amorphous silica and largely crystalline hafnia", "design": {"dopant": "La", "codopant": "C", "share": 75}, "added_cations_1e14_per_cm2": {"C": 5.44, "La": 1.81}, "method": "Learned potentials made this structure. NEP89 quenched the two films, and PET-MAD relaxed them, and then, with every mass set to 25 u, melted the middle of the stack at 5000 K, held it at 3200 K for 4.5 ps, cooled it to 1400 K in 9 ps and then to 100 K, and relaxed it. r²SCAN at 500 eV (PAW, Γ point, dipole correction) then relaxed it for up to 12 steps, towards 0.12 eV/Å. Atoms tagged 0 stayed where the potentials put them, and those tagged 2 moved as one body. The undoped stacks' and crystalline oxides' values were calculated beforehand in the DFT code, with the same PAW files. A threshold shift is the vacuum step of a blank, which is the same stack with a layer of HfO₂, less this stack's. In trials with C alone, no chain of bonds joined the silica to the hafnia in 12 of 16 cells. The shift of such a cell is that of two separate faces with the oxide between them, and not of a bonded gate stack. About half of the carbon was free CO₂.", "check_against_measurements": "This method missed its check: for six elements, differences between mean shifts were 0.32 V off, where 0.25 was allowed and predicting no change gives 0.44. That supports a large change's direction, and not its size. The other quantities are unchecked.", "limits": "There is no silicon channel, gate metal or fixed charge, and the layer was put at the interface by hand. The potentials have no explicit long-range electrostatics. PET-MAD's energies favour large dipoles more than r²SCAN's do, so it probably exaggerates differences between layers. The slab's free faces can set its gap. The melt's height is fixed by an assumed volume for each oxide, which the added thickness mostly repeats.", "note": "This is one small glass. Its step scatters from glass to glass by 0.6 to 1.2 V, depending on the layer, so only the mean of many is a prediction. A state's shares are as the DFT code divides it among the atoms, and another division would give other shares.", "zero_of_the_shifts": "The blank only adds HfO₂ to HfO₂, which should shift nothing, yet its vacuum step lies 0.26 ± 0.05 V from that of the stack with no layer, for an unknown cause. So the zero of these shifts is unsure by about that much, and those from the blank were mostly more negative than the measured ones.", "left_out_of_the_mean_because": "the gap was under 0.2 eV", "r2SCAN": {"vacuum_step_hafnia_less_silica_eV": -4.839, "slab_gap_eV": 0.043, "highest_filled_state_shares": {"O": 0.94, "Si": 0.06, "Hf": 0.0, "C": 0.0, "La": 0.0}, "lowest_empty_state_shares": {"O": 0.41, "Si": 0.0, "Hf": 0.59, "C": 0.0, "La": 0.0}, "threshold_shift_V": 4.072, "largest_force_left_eV_per_angstrom": 2.111, "dopants": {"C": {"effective_coordination_number": 2.31, "oxygen_bond_angstrom": 1.201, "share_of_its_oxygens_on_Si": 0.07, "share_of_its_oxygens_on_Hf": 0.29}, "La": {"effective_coordination_number": 4.55, "oxygen_bond_angstrom": 2.367, "share_of_its_oxygens_on_Si": 0.3, "share_of_its_oxygens_on_Hf": 0.4}}, "Si_O_Si_bridges": 46, "oxygens_on_one_Si": 4, "O_O_bonds": 0}, "structure_from_the_learned_potentials": {"cell_angstrom": [10.5, 10.5, 30.0], "elements": "O Si Si O O Si Si O O Si O O O O O O Si Si O O O O O Si O O O O O Si O O Si Si Si O O O O O Si O Si O O Si O Si O O O O O O Si Si Si O Si O Si O O O O O Si Si Si O O O O O Hf O O O O O Hf O Hf O Hf O O O O Hf O O O O O Hf O Hf Hf O Hf O O Hf Hf O O O O Hf O O Hf O O Hf Hf O Hf Hf O Hf Hf O O O Hf O O O O Hf O Hf O O Hf Hf O O O O O O O O O O O C C O O O La O C O O O C C O C O La O", "tags": "10001001011011011111001100001111101001110010110010011001110010110010011122221221212122121122222112222121121211221221121211111121211221122211111111111111111111111111111", "positions_angstrom": [[2.411, 3.287, 11.783], [0.858, 0.258, 6.467], [0.683, 7.931, 6.12], [0.767, 7.976, 7.75], [9.135, 5.204, 11.638], [5.648, 7.048, 6.374], [1.409, 3.101, 6.533], [4.127, 6.093, 12.399], [6.904, 7.275, 5.322], [4.316, 0.119, 12.622], [0.189, 9.477, 11.961], [8.52, 2.298, 7.995], [4.321, 1.749, 12.578], [5.558, 10.157, 11.696], [2.857, 6.079, 7.839], [3.551, 1.822, 10.046], [2.51, 6.176, 12.088], [3.214, 2.552, 8.585], [8.798, 7.699, 11.194], [1.916, 8.849, 10.041], [10.346, 3.455, 6.274], [1.143, 9.414, 5.586], [2.112, 2.907, 14.423], [9.384, 9.195, 11.0], [4.306, 6.373, 5.718], [8.108, 4.556, 6.773], [7.948, 8.412, 7.406], [8.141, 2.042, 5.522], [8.168, 10.213, 11.318], [7.716, 2.62, 9.382], [10.485, 3.211, 12.735], [2.256, 5.829, 10.5], [5.188, 5.529, 11.275], [8.178, 8.204, 5.786], [6.717, 10.468, 10.613], [1.36, 10.481, 7.99], [1.685, 6.778, 5.592], [3.701, 4.038, 9.037], [6.468, 9.395, 9.426], [2.018, 7.676, 12.41], [8.206, 0.493, 6.075], [6.148, 6.028, 7.522], [9.13, 3.628, 11.972], [6.993, 0.261, 7.17], [1.661, 5.263, 13.136], [1.752, 9.06, 11.643], [1.627, 2.932, 8.12], [8.802, 3.104, 6.599], [9.926, 9.422, 9.496], [5.395, 8.51, 7.103], [6.852, 3.969, 9.025], [8.808, 2.866, 10.585], [5.007, 3.908, 11.347], [9.749, 0.4, 6.59], [2.838, 5.842, 6.245], [3.863, 2.733, 11.361], [8.195, 6.251, 10.82], [6.71, 6.039, 11.485], [6.639, 9.308, 7.839], [1.596, 1.596, 5.899], [1.54, 3.624, 13.105], [2.412, 4.269, 5.96], [4.705, 6.192, 9.869], [6.741, 1.453, 9.957], [9.667, 7.594, 5.596], [8.064, 9.692, 5.081], [3.324, 5.562, 9.274], [0.899, 9.18, 8.841], [7.376, 5.182, 8.091], [8.24, 6.044, 9.201], [7.821, 3.249, 12.959], [4.013, 1.855, 7.421], [4.567, 6.58, 23.108], [4.237, 8.329, 24.919], [3.088, 10.08, 24.493], [7.046, 4.83, 24.873], [0.688, 3.148, 19.236], [9.49, 8.332, 24.916], [7.088, 10.083, 22.913], [0.36, 0.536, 14.915], [0.424, 1.33, 23.386], [3.065, 0.858, 20.142], [5.681, 4.829, 23.394], [6.005, 6.607, 19.301], [3.091, 3.079, 24.49], [1.793, 4.835, 24.869], [6.862, 8.304, 14.745], [7.094, 6.574, 22.911], [10.479, 10.159, 19.596], [7.142, 10.143, 20.851], [4.564, 3.08, 23.1], [4.563, 10.082, 23.108], [9.816, 6.583, 23.103], [1.792, 1.33, 24.859], [9.489, 4.835, 24.919], [1.721, 10.049, 20.773], [0.633, 8.179, 21.196], [8.344, 6.58, 24.496], [5.679, 1.332, 23.398], [9.487, 1.326, 24.914], [8.343, 3.081, 24.501], [6.06, 3.192, 19.19], [1.839, 3.084, 22.907], [2.058, 3.046, 20.739], [10.124, 8.129, 19.407], [7.094, 3.08, 22.915], [3.229, 4.83, 21.104], [9.815, 3.084, 23.111], [3.534, 3.164, 19.302], [9.832, 1.543, 19.253], [9.809, 10.08, 23.098], [7.048, 8.33, 24.865], [9.932, 4.846, 19.715], [1.839, 10.077, 22.906], [1.843, 6.579, 22.906], [7.325, 3.144, 20.789], [7.39, 6.652, 20.75], [4.233, 1.334, 24.919], [4.786, 1.478, 19.225], [3.091, 6.579, 24.494], [1.753, 8.815, 18.696], [4.663, 4.844, 19.663], [4.7, 8.223, 19.592], [5.96, 4.828, 21.232], [3.542, 6.512, 19.235], [8.412, 8.565, 20.508], [0.43, 4.834, 23.392], [8.64, 3.359, 19.106], [1.796, 8.332, 24.863], [6.461, 2.789, 14.667], [0.786, 1.402, 21.267], [8.342, 10.079, 24.495], [7.045, 1.334, 24.874], [2.152, 6.57, 20.776], [5.809, 10.065, 19.362], [4.236, 4.826, 24.914], [0.428, 8.333, 23.388], [5.677, 8.331, 23.394], [0.78, 6.4, 19.268], [2.1, 10.234, 16.989], [0.736, 4.767, 21.266], [5.888, 1.443, 21.197], [3.202, 8.444, 20.914], [8.485, 4.873, 21.14], [4.384, 10.285, 14.191], [8.806, 6.504, 19.208], [8.903, 1.1, 17.643], [4.059, 6.65, 15.874], [7.009, 6.103, 15.46], [4.367, 5.743, 16.502], [10.306, 8.111, 16.092], [4.686, 4.824, 17.155], [5.982, 8.308, 21.279], [5.019, 1.544, 17.278], [3.43, 1.326, 15.409], [8.545, 3.387, 15.091], [2.533, 9.429, 17.839], [0.263, 7.867, 15.074], [3.805, 9.196, 17.966], [8.379, 1.286, 20.657], [7.61, 3.154, 14.262], [9.708, 0.506, 14.827], [2.844, 10.137, 12.105], [6.931, 7.203, 15.084], [9.808, 8.354, 17.125], [7.293, 2.495, 16.961], [8.553, 0.427, 14.758]]}, "structure_after_r2SCAN": {"cell_angstrom": [10.5, 10.5, 30.0], "elements": "O Si Si O O Si Si O O Si O O O O O O Si Si O O O O O Si O O O O O Si O O Si Si Si O O O O O Si O Si O O Si O Si O O O O O O Si Si Si O Si O Si O O O O O Si Si Si O O O O O Hf O O O O O Hf O Hf O Hf O O O O Hf O O O O O Hf O Hf Hf O Hf O O Hf Hf O O O O Hf O O Hf O O Hf Hf O Hf Hf O Hf Hf O O O Hf O O O O Hf O Hf O O Hf Hf O O O O O O O O O O O C C O O O La O C O O O C C O C O La O", "tags": "10001001011011011111001100001111101001110010110010011001110010110010011122221221212122121122222112222121121211221221121211111121211221122211111111111111111111111111111", "positions_angstrom": [[2.334, 3.456, 11.728], [0.858, 0.258, 6.467], [0.683, 7.931, 6.12], [0.767, 7.976, 7.75], [9.139, 5.318, 11.564], [5.648, 7.048, 6.374], [1.409, 3.101, 6.533], [4.1, 6.224, 12.391], [6.904, 7.275, 5.322], [4.299, 0.326, 12.527], [0.182, 9.59, 11.953], [8.52, 2.298, 7.995], [4.241, 1.96, 12.415], [5.566, 10.301, 11.676], [2.857, 6.079, 7.839], [3.542, 1.834, 9.984], [2.485, 6.385, 12.097], [3.229, 2.667, 8.556], [8.779, 7.794, 11.2], [1.902, 8.88, 10.059], [10.346, 3.455, 6.274], [1.143, 9.414, 5.586], [2.128, 3.225, 14.397], [9.39, 9.277, 10.989], [4.306, 6.373, 5.718], [8.108, 4.556, 6.773], [7.948, 8.412, 7.406], [8.141, 2.042, 5.522], [8.186, 10.309, 11.298], [7.737, 2.644, 9.362], [10.424, 3.368, 12.762], [2.171, 6.119, 10.517], [5.17, 5.66, 11.264], [8.178, 8.204, 5.786], [6.73, 10.527, 10.586], [1.36, 10.481, 7.99], [1.685, 6.778, 5.592], [3.41, 4.094, 9.467], [6.486, 9.419, 9.434], [2.072, 7.885, 12.493], [8.206, 0.493, 6.075], [6.148, 6.028, 7.522], [9.139, 3.749, 11.861], [6.993, 0.261, 7.17], [1.586, 5.464, 13.09], [1.75, 9.206, 11.64], [1.627, 2.932, 8.12], [8.802, 3.104, 6.599], [9.92, 9.44, 9.479], [5.395, 8.51, 7.103], [6.852, 3.969, 9.025], [8.881, 2.916, 10.52], [5.027, 4.049, 11.38], [9.749, 0.4, 6.59], [2.838, 5.842, 6.245], [3.774, 2.979, 11.135], [8.18, 6.366, 10.776], [6.694, 6.181, 11.464], [6.639, 9.308, 7.839], [1.596, 1.596, 5.899], [1.497, 3.826, 13.046], [2.412, 4.269, 5.96], [4.65, 6.278, 9.856], [6.753, 1.512, 9.957], [9.667, 7.594, 5.596], [8.064, 9.692, 5.081], [3.222, 5.686, 9.337], [0.899, 9.18, 8.841], [7.376, 5.182, 8.091], [8.216, 6.093, 9.18], [7.706, 3.394, 12.733], [4.183, 2.39, 7.381], [4.922, 7.565, 22.791], [4.592, 9.314, 24.602], [3.444, 11.065, 24.176], [7.401, 5.815, 24.556], [1.031, 4.146, 18.918], [9.845, 9.318, 24.6], [7.444, 11.068, 22.597], [0.196, 0.858, 14.634], [0.78, 2.315, 23.07], [3.403, 1.756, 19.776], [6.036, 5.814, 23.078], [6.347, 7.583, 18.99], [3.446, 4.065, 24.174], [2.149, 5.82, 24.552], [7.173, 8.848, 14.156], [7.45, 7.559, 22.595], [10.796, 11.139, 19.308], [7.508, 11.115, 20.533], [4.92, 4.065, 22.783], [4.918, 11.068, 22.792], [10.171, 7.569, 22.787], [2.147, 2.315, 24.542], [9.844, 5.82, 24.603], [2.057, 11.014, 20.443], [0.976, 9.149, 20.876], [8.7, 7.565, 24.18], [6.035, 2.317, 23.081], [9.842, 2.311, 24.598], [8.698, 4.066, 24.185], [6.389, 4.173, 18.881], [2.194, 4.069, 22.59], [2.366, 4.055, 20.428], [10.473, 9.111, 19.045], [7.45, 4.066, 22.598], [3.557, 5.833, 20.796], [10.17, 4.069, 22.794], [3.874, 4.116, 19.068], [10.18, 2.52, 18.922], [10.164, 11.065, 22.781], [7.403, 9.315, 24.548], [10.259, 5.825, 19.392], [2.194, 11.062, 22.589], [2.199, 7.565, 22.59], [7.666, 4.123, 20.46], [7.732, 7.644, 20.42], [4.589, 2.32, 24.602], [5.115, 2.429, 18.952], [3.446, 7.564, 24.178], [2.08, 9.752, 18.454], [4.992, 5.82, 19.351], [5.04, 9.205, 19.269], [6.298, 5.806, 20.921], [3.88, 7.497, 18.938], [8.761, 9.548, 20.184], [0.785, 5.819, 23.075], [8.979, 4.32, 18.806], [2.151, 9.317, 24.547], [6.312, 3.424, 14.506], [1.15, 2.388, 20.961], [8.698, 11.064, 24.178], [7.4, 2.319, 24.557], [2.492, 7.574, 20.445], [6.164, 11.028, 19.074], [4.591, 5.811, 24.597], [0.784, 9.319, 23.072], [6.032, 9.316, 23.078], [1.116, 7.364, 18.946], [2.361, 11.129, 16.715], [1.06, 5.751, 20.954], [6.236, 2.419, 20.899], [3.568, 9.415, 20.629], [8.826, 5.854, 20.822], [4.467, 10.632, 14.122], [9.142, 7.488, 18.892], [9.237, 2.034, 17.365], [3.697, 7.419, 15.667], [6.635, 6.796, 15.036], [4.255, 6.622, 16.279], [10.742, 8.874, 15.835], [4.814, 5.787, 16.9], [6.338, 9.282, 20.974], [5.388, 2.433, 17.053], [3.884, 2.014, 15.006], [8.27, 4.421, 14.672], [2.844, 10.356, 17.543], [0.75, 8.436, 14.904], [4.119, 10.124, 17.656], [8.721, 2.262, 20.344], [7.417, 3.784, 13.959], [9.577, 1.115, 14.63], [2.862, 10.268, 12.051], [6.912, 7.829, 14.587], [10.185, 9.288, 16.8], [7.548, 3.365, 16.654], [8.439, 1.346, 14.658]]}, "run_times": ["melt and quench of 2 cells with the learned potential PET-MAD, 64 runs (167 atoms): 2,798 to 6,594 s each on 4 vCPUs (AMD EPYC, Intel Xeon).", "r²SCAN relaxation, 121 runs (167 atoms): 194 to 1,022 s each on 16 vCPUs (AMD EPYC, Intel Xeon).", "HSE06 single point, 4 runs (167 atoms): 457 to 934 s each on 16 vCPUs (AMD EPYC, Intel Xeon)."]}